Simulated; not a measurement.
{"formula": "Mg3CdS4", "space_group": "P-43m", "property": "lattice thermal conductivity", "of": {"temperature_K": 600}, "method": {"name": "the phonons' Boltzmann equation with three-phonon, four-phonon and isotope scattering, and wave-like tunnelling between branches, on forces from r²SCAN", "program": "The DFT code, phono3py 4.13 and FourPhonon 1.3, with our own scripts for the force constants", "known_error": "In our test of r²SCAN near 300 K on 44 crystals that are bonded in three dimensions, it lay typically 13% above single crystals' measured values and 50% above polycrystals', and one in ten was off by a factor of 2."}, "notes": ["Mg and Cd are ordered here on sites with like surroundings, over which a real sample may mix them at random. The conductivity is the ordered model's. Scattering by disorder is left out, so the disordered alloy's may be several times lower, above all where it mixes unlike masses.", "The conductivity is a mean over directions, for the perfect lattice as it is at 0 K, whether or not that survives to this temperature.", "The force constants were fitted to the forces in 78 randomly displaced supercells, with Born charges found by perturbation theory with r²SCAN.", "The strongest bonds set the cubic forces' share, which says little of a loosely held atom.", "The carriers' medians are weighted by the heat that each mode carries, and that of the free path needn't be the product of the other two. These medians follow whichever modes still carry the heat, so more scattering can raise them.", "Branches are counted from the lowest at each wavevector.", "The phonons' mesh has 1,331 wavevectors, and a listed mode's share of the heat is that of all its equivalent wavevectors together. The modes nearest Γ also stand for the longer waves that the mesh misses, so their shares, and those of the lowest frequencies, depend on the mesh. The four-phonon rates are sampled at random, so the lifetime and share of a mode that is scattered mostly that way can be far off.", "Tunnelling between branches is in the conductivity, and is left out of the shares of the heat and of the medians.", "The grains' walls are taken to scatter every phonon.", "Wavevectors q are in the reciprocal axes of the conventional cell.", "The remaining notes are on the crystal's structure and ground state.", "The gap in r²SCAN is typically 20 to 30% too narrow, by our tests."], "values": {"conductivity_W_per_m_K": 5.7, "isotopically_pure_conductivity_W_per_m_K": 5.8, "conductivity_in_100_nm_grains_W_per_m_K": 3.6, "frequency_below_which_heat_is_carried_in_100_nm_grains_cm-1": {"50%": 95, "90%": 182}, "percent_of_heat_by_the_lowest_three_branches_in_100_nm_grains": 46, "lattice_thermal_diffusivity_mm2_per_s": 3.3, "isochoric_heat_capacity_MJ_per_m3_K": 1.72, "heat_carriers": {"median_free_path_nm": 37, "median_speed_km_per_s": 2.9, "median_lifetime_ps": 15, "percent_of_heat_capacity_that_carries_half_the_heat": 1.2}, "frequency_below_which_heat_is_carried_cm-1": {"50%": 46, "90%": 152}, "percent_of_heat_by_frequency_cm-1": {"0 to 20": 15, "20 to 40": 24, "40 to 60": 21, "60 to 80": 4, "80 to 100": 5, "100 to 120": 9, "120 to 140": 8, "140 to 160": 5, "160 to 180": 3, "180 to 200": 2, "over 200": 5}, "percent_of_heat_by_branch": {"1": 26, "2": 22, "3": 16, "4": 1, "5": 5, "6": 8, "7 to 24": 23}, "modes_that_carry_the_most_heat": [{"branch": 2, "at": "q = (1/11, 0, 0)", "equivalent_wavevectors": 6, "frequency_cm-1": 17, "speed_km_per_s": 3.1, "lifetime_ps": 220, "percent_of_heat": 6.9}, {"branch": 1, "at": "q = (1/11, 0, 0)", "equivalent_wavevectors": 6, "frequency_cm-1": 17, "speed_km_per_s": 3.1, "lifetime_ps": 220, "percent_of_heat": 6.9}, {"branch": 3, "at": "q = (1/11, 0, 0)", "equivalent_wavevectors": 6, "frequency_cm-1": 27, "speed_km_per_s": 5.0, "lifetime_ps": 77, "percent_of_heat": 6.4}, {"branch": 3, "at": "q = (1/11, 1/11, 0)", "equivalent_wavevectors": 12, "frequency_cm-1": 41, "speed_km_per_s": 5.0, "lifetime_ps": 30, "percent_of_heat": 4.3}, {"branch": 1, "at": "q = (2/11, 1/11, 0)", "equivalent_wavevectors": 24, "frequency_cm-1": 28, "speed_km_per_s": 3.0, "lifetime_ps": 43, "percent_of_heat": 3.5}, {"branch": 2, "at": "q = (1/11, 1/11, 0)", "equivalent_wavevectors": 12, "frequency_cm-1": 27, "speed_km_per_s": 3.3, "lifetime_ps": 37, "percent_of_heat": 2.4}, {"branch": 2, "at": "q = (2/11, 1/11, 0)", "equivalent_wavevectors": 24, "frequency_cm-1": 39, "speed_km_per_s": 2.8, "lifetime_ps": 30, "percent_of_heat": 2.2}, {"branch": 2, "at": "q = (2/11, 1/11, 1/11)", "equivalent_wavevectors": 24, "frequency_cm-1": 34, "speed_km_per_s": 2.5, "lifetime_ps": 32, "percent_of_heat": 1.7}], "heat_capacity_weighted_anharmonic_linewidth_percent_of_frequency": 2.4, "cubic_forces_at_classical_thermal_displacements_percent_of_harmonic": 29, "four_phonon_percent_of_heat_carrying_phonons_scattering": 20, "tunnelling_percent_of_conductivity": 4}, "structure": {"cell": {"a": 5.714}, "sites": [["Mg", "3c", 0, 0.5, 0.5], ["Cd", "1a", 0, 0, 0], ["S", "4e", 0.2567, 0.2567, 0.2567]], "relaxed_in": "r²SCAN", "starting_structure": "a calculated one, made by putting other elements into a structure from the Materials Project or the Crystallography Open Database and relaxing it with the learned potential PET-OMat"}, "ground_state": {"method": "r²SCAN", "program": "dft", "energy_above_hull_meV_per_atom": 24, "magnetic_order": "none"}, "notes_on_the_results": {"notes": ["The conductivity would be 26% higher without four-phonon scattering, and 2% lower in the relaxation-time approximation.", "Our own correction for the longest sound waves, which phono3py's mesh samples poorly, gives 12% of the conductivity.", "Tunnelling isn't calculated again for the mean values without four-phonon scattering, with one isotope of each element and in grains, but is held at 0.25 W/(m K).", "By the fitted force constants, the lowest optical mode at Γ is 83 cm⁻¹, with 45% of its kinetic energy on Cd, 31% on S and 24% on Mg; and the lowest mode of the waves that double the cell, at R, is 53 cm⁻¹, with 75% of its kinetic energy on Cd and 20% on S.", "A separate calculation of its harmonic spectrum, by frozen waves, found no imaginary mode at its own wavevectors."]}, "run_times": {"this_property": ["Drawing of randomly displaced supercells: 1 s on 4 vCPUs (Intel Xeon).", "r²SCAN single point, 36 runs: from 8 s (32 atoms, 12 k-points) to 19 s (40 atoms, 16 k-points) on 16 vCPUs (AMD EPYC), summing to 6.9 min.", "r²SCAN single point, 46 runs: from 10 s (24 atoms, 12 k-points) to 26 s (40 atoms, 6 k-points) on 4 vCPUs (AMD EPYC), summing to 13 min.", "r²SCAN DFPT permittivity and Born charges with their ground state (8 atoms, 54 k-points, further k-points of its own for the field's response): 19 s on 4 vCPUs (AMD EPYC).", "phono3py and FourPhonon, phonon Boltzmann transport with three-phonon scattering and randomly sampled four-phonon processes, after a fit of force constants to given forces (8 atoms, 1,331 three-phonon q-points): 61 s on 16 vCPUs (AMD EPYC).", "Together these used 3.0 vCPU-hours."]}}